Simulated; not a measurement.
{"formula": "C16H12N4O4Zn", "space_group": "C2/c", "property": "Bader charges", "method": {"name": "r²SCAN+rVV10, with Bader's analysis of the density", "program": "our DFT code", "known_error": "In our tests on over 100 crystals, our DFT code's and VASP's mean charges of an element differed by 0.01 e in the median, and by about 0.3 e at most, in perchlorates, where our DFT code's match a calculation with all the electrons."}, "notes": ["Sites are numbered by element in the order of the structure's list, and are given only where an element's atoms differ by 0.05 e or more.", "A Bader charge is not an oxidation state: in a salt it's usually smaller, and in an alloy it also counts how the atoms share the space.", "Our own script averages the atoms' charges, and gives any maximum of the density on a bond between two like atoms of a non-metal or metalloid to those atoms.", "The remaining notes are on the crystal's structure and ground state.", "The gap in r²SCAN+rVV10 is typically 20 to 30% too narrow, by our tests."], "caution": "The crystal's structure or ground state is in some doubt; see the notes after the results.", "values": {"mean_charges_e": {"Zn": 1.32, "C": 0.48, "O": -1.26, "N": -1.35, "H": 0.13}, "charges_of_unlike_sites_e": {"C1": -0.01, "C2": 0.44, "C3": -0.02, "C4": 0.32, "C5": 1.7, "C6": 0.34, "C7": -0.04, "C8": 1.07, "N1": -1.33, "N2": -1.38, "H1": 0.15, "H2": 0.12, "H3": 0.12, "H4": 0.13, "H5": 0.08, "H6": 0.17}, "mean_basin_volumes_Å3": {"Zn": 11.3, "C": 9.8, "O": 17.4, "N": 12.6, "H": 5.7}}, "structure": {"cell": {"a": 13.107, "b": 19.012, "c": 7.08, "beta": 123.94}, "sites": [["Zn", "4e", 0, 0.1933, 0.25], ["C", "8f", 0.0109, 0.4266, 0.0145], ["C", "8f", 0.0702, 0.08, 0.5952], ["C", "8f", 0.1047, 0.4574, 0.6088], ["C", "8f", 0.1144, 0.4696, 0.1215], ["C", "8f", 0.1516, 0.2215, 0.1113], ["C", "8f", 0.1646, 0.0368, 0.7425], ["C", "8f", 0.2056, 0.2629, 0.0091], ["C", "8f", 0.2312, 0.1172, 0.6106], ["O", "8f", 0.0784, 0.256, 0.1458], ["O", "8f", 0.1773, 0.1585, 0.159], ["N", "8f", 0.1126, 0.1295, 0.5126], ["N", "8f", 0.2333, 0.4388, 0.2478], ["H", "8f", 0.0244, 0.0802, 0.9578], ["H", "8f", 0.0205, 0.3698, 0.0251], ["H", "8f", 0.1693, -0.0081, 0.8397], ["H", "8f", 0.1861, 0.4245, 0.6995], ["H", "8f", 0.1712, 0.3157, 0.9495], ["H", "8f", 0.2076, 0.3541, 0.4175]], "relaxed_in": "r²SCAN+rVV10", "starting_structure": "a measured one from the Crystallography Open Database"}, "ground_state": {"method": "r²SCAN+rVV10", "program": "our DFT code", "energy_above_hull_meV_per_atom": 222, "magnetic_order": "none"}, "notes_on_the_results": {"notes": ["The basins leave out 2% of the cell, where the density is under 0.001 electrons per bohr³.", "The remaining notes are on the crystal's structure and ground state.", "Its volume ends 5% smaller than in the measured structure from which it began."]}, "run_times": {"this_property": ["Our DFT code, r²SCAN+rVV10 single point with Bader charges (74 atoms, 60 k-points): 52 s on 16 vCPUs (AMD EPYC)."]}}